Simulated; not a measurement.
{"formula": "Ba3PdSb2", "space_group": "Pnma", "property": "electric field gradients and quadrupole couplings", "method": {"name": "r²SCAN+rVV10", "program": "dft", "known_error": "In our tests on 74 crystals, 83 quadrupole couplings of various elements lay typically 10% from the measured ones, and within 25% four times in five, though small ones can be far off."}, "notes": ["The gradients are for atoms at rest. Vzz is the tensor's principal value of largest size. A coupling is the size of eQVzz/h, for the isotope's tabulated quadrupole moment Q (Stone, IAEA, INDC(NDS)-0833, 2021). A site's number counts its element's sites in the structure's order.", "Spin–orbit coupling is left out, which can move the gradients at and beside Sb. In our tests it moved some heavy elements' by next to nothing, and Bi's in Bi₂Se₃ by over half.", "The remaining notes are on the crystal's structure and ground state.", "Without spin–orbit coupling, a narrow gap in r²SCAN+rVV10 of a compound of Sb, Te, Hg or Tl can be too wide as well as too narrow."], "values": {"sites": {"Ba1": {"Vzz_1e21_V_per_m2": 8.1, "asymmetry": 0.31, "isotope": "137Ba", "quadrupole_coupling_size_MHz": 46.2, "highest_NQR_line_MHz": 23.5}, "Ba2": {"Vzz_1e21_V_per_m2": -11.0, "asymmetry": 0.1, "isotope": "137Ba", "quadrupole_coupling_size_MHz": 62.5, "highest_NQR_line_MHz": 31.3}, "Ba3": {"Vzz_1e21_V_per_m2": 13.3, "asymmetry": 0.01, "isotope": "137Ba", "quadrupole_coupling_size_MHz": 76.0, "highest_NQR_line_MHz": 38.0}, "Pd": {"Vzz_1e21_V_per_m2": null}, "Sb1": {"Vzz_1e21_V_per_m2": -12.1, "asymmetry": 0.79, "Vzz_axis": "along b", "isotope": "121Sb", "quadrupole_coupling_size_MHz": 158, "highest_NQR_line_MHz": 43.3}, "Sb2": {"Vzz_1e21_V_per_m2": 12.9, "asymmetry": 0.69, "Vzz_axis": "along b", "isotope": "121Sb", "quadrupole_coupling_size_MHz": 169, "highest_NQR_line_MHz": 47.1}}}, "structure": {"cell": {"a": 13.512, "b": 4.901, "c": 12.976}, "sites": [["Ba", "4c", 0.0544, 0.25, 0.1214], ["Ba", "4c", 0.2236, 0.25, 0.7971], ["Ba", "4c", 0.3844, 0.25, 0.0514], ["Pd", "4c", 0.1215, 0.25, 0.3635], ["Sb", "4c", 0.2973, 0.25, 0.4876], ["Sb", "4c", 0.4782, 0.25, 0.8086]], "relaxed_in": "r²SCAN+rVV10", "starting_structure": "a calculated one from the Alexandria database"}, "ground_state": {"method": "r²SCAN+rVV10", "program": "dft", "energy_above_hull_meV_per_atom": 0, "magnetic_order": "none"}, "notes_on_the_results": {"notes": ["In 10²¹ V/m², Vzz comes out as +20.6 (asymmetry 0.11) at Pd. That isn't given as a value, since it's what is left of large parts that cancel, on which our codes have disagreed.", "By Löwdin's projections, Sb1's p orbital along the axis of Vzz holds 1.35 electrons, and the two across it 1.28 each on average; Sb2's p orbital along the axis of Vzz holds 1.22 electrons, and the two across it 1.32 each on average. These counts move charge from anions to cations, so they compare only between sites with like neighbours, and to about 0.03 electron. In our tests an imbalance of under 0.2 electron followed the gradient poorly."]}, "run_times": {"this_property": ["r²SCAN+rVV10 single point with electric field gradients (24 atoms, 60 k-points): 29 s on 16 vCPUs (Intel Xeon).", "r²SCAN+rVV10 single point (24 atoms, 60 k-points): 42 s on 16 vCPUs (Intel Xeon).", "Together these used 19 vCPU-minutes."]}}